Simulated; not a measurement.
{"formula": "C14H13N3O6", "space_group": "P2_1", "property": "Bader charges", "method": {"name": "r²SCAN+rVV10, with Bader's analysis of the density", "program": "our DFT code", "known_error": "In our tests on over 100 crystals, our DFT code's and VASP's mean charges of an element differed by 0.01 e in the median, and by about 0.3 e at most, in perchlorates, where our DFT code's match a calculation with all the electrons."}, "notes": ["Sites are numbered by element in the order of the structure's list, and are given only where an element's atoms differ by 0.05 e or more.", "A Bader charge is not an oxidation state: in a salt it's usually smaller, and in an alloy it also counts how the atoms share the space.", "Our own script averages the atoms' charges, and gives any maximum of the density on a bond between two like atoms of a non-metal or metalloid to those atoms.", "The remaining notes are on the crystal's structure and ground state.", "In a crystal of molecules, the gap in r²SCAN+rVV10 was typically 35 to 45% narrower than by G₀W₀ in our tests."], "caution": "The crystal's structure or ground state is in some doubt; see the notes after the results.", "values": {"mean_charges_e": {"C": 0.18, "H": 0.19, "O": -0.74, "N": -0.15}, "charges_of_unlike_sites_e": {"C1": -0.05, "C2": -0.04, "C3": 0.25, "C4": -0.04, "C5": 0.06, "C6": 0.03, "C7": -0.03, "C8": 0.3, "C9": -0.05, "C10": -0.07, "C11": 0.26, "C12": 0.02, "C13": 0.03, "C14": 1.78, "H1": 0.07, "H2": 0.05, "H3": 0.05, "H4": 0.16, "H5": 0.14, "H6": 0.07, "H7": 0.08, "H8": 0.07, "H9": 0.08, "H10": 0.52, "H11": 0.5, "H12": 0.52, "H13": 0.14, "O1": -0.49, "O2": -0.47, "O3": -0.49, "O4": -1.26, "O5": -1.28, "O6": -0.47, "N1": 0.38, "N2": 0.38, "N3": -1.2}, "mean_basin_volumes_Å3": {"C": 10.1, "H": 5.3, "O": 16.7, "N": 9.4}}, "structure": {"cell": {"a": 10.051, "b": 6.241, "c": 11.417, "beta": 104.91}, "sites": [["C", "2a", 0.1024, -0.0362, 0.4891], ["C", "2a", 0.1372, 0.1319, 0.4227], ["C", "2a", 0.1554, 0.2266, 0.9615], ["C", "2a", 0.1608, 0.9512, 0.6135], ["C", "2a", 0.2062, 0.4248, 0.9399], ["C", "2a", 0.2119, 0.1077, 0.0648], ["C", "2a", 0.2259, 0.2936, 0.4802], ["C", "2a", 0.2498, 0.4843, 0.4082], ["C", "2a", 0.2523, 0.1091, 0.6712], ["C", "2a", 0.283, 0.2812, 0.6053], ["C", "2a", 0.3191, 0.5, 0.0268], ["C", "2a", 0.324, 0.1898, 0.1512], ["C", "2a", 0.3784, 0.3878, 0.132], ["C", "2a", 0.3884, 0.0608, 0.2635], ["H", "2a", 0.03, 0.8429, 0.4435], ["H", "2a", 0.0936, 0.1391, 0.3253], ["H", "2a", 0.1355, 0.8188, 0.6654], ["H", "2a", 0.1622, 0.5138, 0.858], ["H", "2a", 0.1701, 0.9533, 0.0795], ["H", "2a", 0.2039, 0.4598, 0.3118], ["H", "2a", 0.2018, 0.627, 0.4344], ["H", "2a", 0.2991, 0.0994, 0.7678], ["H", "2a", 0.3512, 0.4069, 0.6516], ["H", "2a", 0.4015, 0.6753, 0.3729], ["H", "2a", 0.4452, 0.4106, 0.392], ["H", "2a", 0.4482, 0.567, 0.5149], ["H", "2a", 0.4684, 0.4512, 0.196], ["O", "2a", 0.008, 0.9505, 0.8792], ["O", "2a", 0.0212, 0.7581, 0.212], ["O", "2a", 0.3293, 0.7966, 0.909], ["O", "2a", 0.3488, 0.8728, 0.2675], ["O", "2a", 0.4791, 0.1574, 0.344], ["O", "2a", 0.4858, 0.7618, 0.0781], ["N", "2a", 0.0388, 0.139, 0.8697], ["N", "2a", 0.3828, 0.7007, 1.0032], ["N", "2a", 0.3978, 0.5375, 0.4241]], "relaxed_in": "r²SCAN+rVV10", "starting_structure": "a measured one from the Crystallography Open Database"}, "ground_state": {"method": "r²SCAN+rVV10", "program": "our DFT code", "energy_above_hull_meV_per_atom": 377, "magnetic_order": "none"}, "notes_on_the_results": {"notes": ["The remaining notes are on the crystal's structure and ground state.", "Its volume ends 9% smaller and its cell's a ends 8% shorter than in the measured structure from which it began. The calculation leaves out thermal and zero-point expansion."]}, "run_times": {"this_property": ["Our DFT code, r²SCAN+rVV10 single point with Bader charges (72 atoms, 60 k-points): 82 s on 16 vCPUs (Intel Xeon)."]}}